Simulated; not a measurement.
{"formula": "TaVSn", "space_group": "Cmcm", "property": "relaxed structure and formation energy", "method": {"name": "r²SCAN", "program": "dft", "known_error": "On magnetic metals in our tests, it missed measured formation enthalpies by 0.08 eV per atom and volumes by 2% on average. Its competing phases and elements may have used any of our builds. Put on one zero, their energies agreed within 0.13 meV per atom in nine of ten, but about one magnetic run in fifty ended in another state."}, "notes": ["A learned potential took the relaxation's first steps, and DFT finished it. No distortion of lower symmetry was looked for, except any that an order of spins or orbitals brings, so the crystal may be unstable against one.", "The values with spin–orbit coupling rest on a further run, with no atom moved and the spins started along c. All the others leave it out.", "The hull is built from a list of measured and predicted phases of these elements, in the same method. Most of those were relaxed by a learned potential and then loosely by DFT, which in a few left the potential's cell as it was.", "In our tests the cohesive energies of 22 transition metals missed by 0.4 eV per atom on average, and a compound carries its elements' errors in proportion.", "The states at the Fermi level are averaged over about 0.1 eV.", "The formation energy is relative to bcc Ta, bcc V and grey Sn.", "Our list of phases has no other structure of this formula, so none was compared.", "r²SCAN puts grey tin, the reference for Sn, about 0.1 eV per atom too far below white tin, the metal (against the real difference in Mehl et al., arXiv:2010.07168). So a metal's formation energy can be about 0.1 eV too high for each Sn atom, as our fit to measured intermetallics also finds, with a wide scatter. That changes its energy above the hull only where elemental Sn is a competing phase.", "r²SCAN can give a metal moments that are too large, or that the real one lacks, and can choose the wrong order.", "r²SCAN's large moments on V made several metals' volumes over 5% too large in our tests."], "caution": "Some of these results are doubtful; see the notes after them.", "values": {"formation_energy_eV_per_atom": -0.044, "energy_above_hull_meV_per_atom": 79, "cohesive_energy_eV_per_atom": 5.34, "band_gap_eV": 0.0, "states_at_fermi_level_per_eV_per_atom": 0.58, "unenhanced_sommerfeld_coefficient_mJ_per_K2_per_mol_of_atoms": 1.36, "density_g_per_cm3": 10.94, "volume_Å3_per_atom": 17.74, "magnetic_order": "antiferromagnetic", "kind_of_order_is_decided_in_this_method": true, "net_moment_μB_per_formula_unit": 0.0, "formation_energy_with_spin_orbit_eV_per_atom": -0.045, "band_gap_with_spin_orbit_eV": 0.0, "states_at_fermi_level_with_spin_orbit_per_eV_per_atom": 0.57, "dimensions_of_bonding": 3, "is_polar": false, "nearest_neighbours_Å": {"Ta–V": 2.82, "V–Sn": 2.85}, "neighbours": {"Ta": "4 V (2 at 2.82 and 2 at 3.39 Å), 6 Ta (4 at 2.86 and 2 at 3.48 Å) and 4 Sn (2 at 2.90 and 2 at 3.00 Å)", "V": "4 Ta (2 at 2.82 and 2 at 3.39 Å), 6 Sn (4 at 2.85 and 2 at 2.87 Å) and 2 V at 3.04 Å", "Sn": "6 V (4 at 2.85 and 2 at 2.87 Å), 4 Ta (2 at 2.90 and 2 at 3.00 Å) and 2 Sn at 3.36 Å"}, "lowest_mixture_of_other_formulas": [{"formula": "V2Sn", "space_group": "I4/mmm", "share_of_atoms": 0.5, "formation_energy_eV_per_atom": -0.17, "structure_is_from": "OQMD"}, {"formula": "Ta13Sn3", "space_group": "Pmmm", "share_of_atoms": 0.41, "formation_energy_eV_per_atom": -0.091, "structure_is_from": "our own calculations"}, {"formula": "Sn", "share_of_atoms": 0.09}], "energy_above_that_mixture_meV_per_atom": 79}, "structure": {"cell": {"a": 3.482, "b": 13.645, "c": 4.481}, "sites": [["Ta", "4c", 0, 0.2379, 0.25], ["V", "4c", 0, 0.5754, 0.25], ["Sn", "4c", 0, 0.9081, 0.25]], "relaxed_in": "r²SCAN", "before_relaxation": {"source": "a calculated one from the Alexandria database", "space_group": "Cmcm", "cell": {"a": 3.459, "b": 13.417, "c": 4.556}, "sites": [["Ta", "4c", 0, 0.2352, 0.25], ["V", "4c", 0, 0.5745, 0.25], ["Sn", "4c", 0, 0.9098, 0.25]]}}, "notes_on_the_results": {"notes": ["In its magnetic order, a distortion strains the crystal by up to 0.2%, which is averaged out in the structure that is given."]}, "run_times": {"relaxation_and_ground_state": ["The learned potential PET-OMat, first guess at the structure, which DFT may not use (6 atoms): 15 s on 4 vCPUs (AMD EPYC).", "r²SCAN single point, 6 runs: from 8 s (6 atoms, 288 k-points, light settings) to 26 s (12 atoms, 144 k-points, spin-polarised, light settings) on 4 vCPUs (Intel Xeon), summing to 1.8 min.", "r²SCAN single point, 8 runs (spin-polarised): from 5 s (12 atoms, 144 k-points, light settings) to 30 s (12 atoms, 420 k-points) on 16 vCPUs, summing to 2.2 min.", "r²SCAN relaxation, 5 runs (spin-polarised): from 11 s (12 atoms, 200 k-points, 7 steps) to 80 s (12 atoms, 192 k-points, 10 steps) on 16 vCPUs, summing to 3.1 min.", "r²SCAN relaxation (6 atoms, 360 k-points, 7 steps): 25 s on 4 vCPUs (Intel Xeon).", "r²SCAN single point with band energies (12 atoms, 420 k-points, bands at 299 k-points, spin-polarised): 45 s on 16 vCPUs (Intel Xeon).", "r²SCAN single point with density of states (12 atoms, 96 k-points, 768-point k-mesh for the density of states, spin-polarised): 54 s on 16 vCPUs (Intel Xeon).", "r²SCAN+SOC single point with density of states (12 atoms, 96 k-points, 768-point k-mesh for the density of states): 95 s on 16 vCPUs (Intel Xeon).", "Together these used 2.4 vCPU-hours."]}}